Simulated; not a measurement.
{"formula": "LiRhGa5", "space_group": "P4/mmm", "property": "Bader charges", "method": {"name": "r²SCAN, with Bader's analysis of the density", "program": "our DFT code", "known_error": "In our tests on over 100 crystals, our DFT code's and VASP's mean charges of an element differed by 0.01 e in the median, and by about 0.3 e at most, in perchlorates, where our DFT code's match a calculation with all the electrons."}, "notes": ["Sites are numbered by element in the order of the structure's list, and are given only where an element's atoms differ by 0.05 e or more.", "A Bader charge is not an oxidation state: in a salt it's usually smaller, and in an alloy it also counts how the atoms share the space.", "Our own script averages the atoms' charges, and gives any maximum of the density on a bond between two like atoms of a non-metal or metalloid to those atoms.", "Electrons between the atoms, as in an electride, count as an atom's unless the density has a maximum there."], "values": {"mean_charges_e": {"Li": 0.87, "Rh": -1.06, "Ga": 0.04}, "charges_of_unlike_sites_e": {"Ga1": -0.41, "Ga2": 0.15}, "mean_basin_volumes_Å3": {"Li": 3.4, "Rh": 20.1, "Ga": 17.9}}, "structure": {"cell": {"a": 4.31, "c": 6.076}, "sites": [["Li", "1a", 0, 0, 0], ["Rh", "1b", 0, 0, 0.5], ["Ga", "1c", 0.5, 0.5, 0], ["Ga", "4i", 0, 0.5, 0.2796]], "relaxed_in": "r²SCAN", "starting_structure": "a calculated one from the Alexandria database"}, "ground_state": {"method": "r²SCAN", "program": "our DFT code", "energy_above_hull_meV_per_atom": 31, "magnetic_order": "none"}, "run_times": {"this_property": ["Our DFT code, r²SCAN single point with Bader charges (7 atoms, 768 k-points): 35 s on 4 vCPUs (Intel Xeon)."]}}